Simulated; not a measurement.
{"material": "amorphous SiO₂/largely crystalline HfO₂ with an oxide layer of 50% Dy and 50% Ga", "family": "dipole layers between amorphous silica and largely crystalline hafnia", "design": {"dopant": "Ga", "codopant": "Dy", "share": 50}, "added_cations_1e14_per_cm2": {"Dy": 3.63, "Ga": 3.63}, "method": "Learned potentials made this structure. NEP89 quenched the two films, and PET-MAD relaxed them, and then, with every mass set to 25 u, melted the middle of the stack at 5000 K, held it at 3200 K for 4.5 ps, cooled it to 1400 K in 9 ps and then to 100 K, and relaxed it. r²SCAN in our DFT code at 500 eV (PAW, Γ point, dipole correction) then relaxed it for up to 12 steps, towards 0.12 eV/Å. Atoms tagged 0 stayed where the potentials put them, and those tagged 2 moved as one body. The undoped stacks' and crystalline oxides' values were calculated beforehand in our DFT code, with the same PAW files. A threshold shift is the vacuum step of a blank, which is the same stack with a layer of HfO₂, less this stack's. The learned potential is poor for open 4f shells, so it melted Y in place of Dy, and only the DFT relaxation tells the two apart. There Dy is trivalent, with its 4f electrons held in the core, so their levels are left out of the gap.", "check_against_measurements": "This method missed its check: for six elements, differences between mean shifts were 0.32 V off, where 0.25 was allowed and predicting no change gives 0.44. That supports a large change's direction, and not its size. The other quantities are unchecked. Measured with Dy alone, in other stacks: about −0.25 V from a 1 nm cap, of which an unknown share reached the interface (Van Elshocht et al., Journal of Vacuum Science and Technology B 27, 209, 2009). No measured shift was compared for Ga.", "limits": "There is no silicon channel, gate metal or fixed charge, and the layer was put at the interface by hand. The potentials have no explicit long-range electrostatics. PET-MAD's energies favour large dipoles more than r²SCAN's do, so it probably exaggerates differences between layers. The slab's free faces can set its gap. The melt's height is fixed by an assumed volume for each oxide, which the added thickness mostly repeats.", "note": "This is one small glass. Its step scatters from glass to glass by 0.6 to 1.2 V, depending on the layer, so only the mean of many is a prediction. A state's shares are as our DFT code divides it among the atoms, and another division would give other shares.", "caution": "Some of these results are doubtful; see the notes after them.", "zero_of_the_shifts": "The blank only adds HfO₂ to HfO₂, which should shift nothing, yet its vacuum step lies 0.26 ± 0.05 V from that of the stack with no layer, for an unknown cause. So the zero of these shifts is unsure by about that much, and those from the blank were mostly more negative than the measured ones. This layer's mean shift is negative from the blank and positive from the stack with no layer, so the calculation doesn't show which way it moves a threshold.", "threshold_shift_of_all_cells_V": {"mean": -0.204, "standard_error": 0.069, "cells": 127, "mean_from_the_stack_with_no_layer": 0.061}, "r2SCAN": {"vacuum_step_hafnia_less_silica_eV": -0.198, "slab_gap_eV": 3.735, "highest_filled_state_shares": {"Si": 0.0, "O": 0.95, "Hf": 0.05, "Dy": 0.0, "Ga": 0.0}, "lowest_empty_state_shares": {"Si": 0.04, "O": 0.58, "Hf": 0.16, "Dy": 0.13, "Ga": 0.1}, "threshold_shift_V": -1.069, "largest_force_left_eV_per_angstrom": 0.067, "dopants": {"Dy": {"effective_coordination_number": 5.83, "oxygen_bond_angstrom": 2.307, "share_of_its_oxygens_on_Si": 0.37, "share_of_its_oxygens_on_Hf": 0.63}, "Ga": {"effective_coordination_number": 3.95, "oxygen_bond_angstrom": 1.855, "share_of_its_oxygens_on_Si": 0.31, "share_of_its_oxygens_on_Hf": 0.69}}, "Si_O_Si_bridges": 43, "oxygens_on_one_Si": 11, "O_O_bonds": 0}, "structure_from_the_learned_potentials": {"cell_angstrom": [10.5, 10.5, 29.0], "elements": "Si O Si O O O O O O Si O O Si O O O Si O O O Si O O O Si O O O O O Si O Si Si Si Si Si Si O O O O O Si Si O O O Si O O Si O Si Si O O Si O Si O O O O Si O O O O O Si O O O O Hf O O O O Hf O O Hf O Hf Hf O O O O O Hf O Hf O Hf O Hf Hf Hf O Hf O Hf O Hf O Hf O O Hf O O Hf O Hf O O O O O O Hf Hf Hf Hf O O O O Hf O O O O O O O O O Hf O O O Dy Dy O O Ga O O O O Dy Ga O O Ga O Ga Dy O O", "tags": "11010110011110111000000011111010111100011100100100101001100110111001000112222112122212121111211211121212221122211211221112111221122222221111221211111111111111111111", "positions_angstrom": [[9.996, 3.851, 14.823], [8.489, 3.679, 15.387], [9.562, 9.841, 6.622], [1.762, 6.399, 14.271], [8.583, 8.67, 6.014], [9.331, 3.518, 11.466], [2.044, 1.929, 12.318], [3.155, 3.699, 8.177], [9.185, 4.072, 5.917], [3.644, 5.442, 11.563], [1.979, 10.49, 10.5], [0.185, 7.335, 12.303], [7.619, 7.446, 9.778], [2.905, 9.26, 7.91], [3.95, 8.804, 10.266], [5.991, 3.498, 10.016], [2.52, 9.191, 9.588], [1.441, 1.63, 7.613], [7.373, 2.01, 6.097], [2.531, 6.176, 7.627], [7.741, 3.559, 6.548], [5.068, 5.57, 7.907], [2.299, 7.861, 5.687], [6.284, 1.317, 8.368], [1.742, 0.293, 12.116], [1.299, 3.027, 9.944], [9.079, 8.038, 10.302], [3.764, 3.067, 10.724], [6.892, 3.416, 12.469], [8.574, 0.166, 7.639], [9.826, 1.012, 13.801], [7.752, 3.458, 8.204], [4.923, 8.224, 11.426], [6.953, 2.49, 9.252], [5.299, 3.086, 11.438], [8.134, 2.5, 11.865], [7.122, 0.737, 7.112], [2.515, 6.272, 6.01], [0.587, 4.054, 7.633], [2.778, 10.005, 13.05], [3.942, 6.955, 12.11], [3.503, 5.681, 9.998], [2.121, 0.061, 5.709], [1.067, 1.28, 6.044], [0.211, 6.498, 13.688], [4.037, 5.784, 5.533], [10.129, 0.573, 5.71], [1.322, 8.13, 9.945], [3.575, 5.255, 8.461], [0.416, 9.106, 7.134], [5.308, 1.553, 11.917], [7.108, 8.424, 6.713], [10.029, 5.029, 13.62], [5.492, 5.781, 6.346], [1.964, 9.177, 6.584], [6.33, 7.829, 10.729], [5.156, 8.974, 12.825], [1.657, 3.068, 8.349], [7.347, 8.009, 8.272], [2.272, 3.093, 11.228], [0.123, 5.855, 10.144], [6.373, 9.893, 6.554], [3.857, 0.866, 15.746], [2.316, 4.568, 12.116], [0.053, 7.388, 10.644], [0.985, 2.749, 5.335], [1.237, 5.369, 5.461], [7.81, 1.785, 10.432], [6.233, 7.219, 6.08], [6.572, 4.59, 6.02], [0.334, 4.105, 6.032], [7.199, 6.214, 14.493], [10.059, 7.248, 15.008], [2.416, 8.152, 21.845], [0.653, 3.219, 23.66], [4.165, 7.039, 22.131], [5.91, 5.632, 21.646], [2.236, 0.855, 18.086], [3.24, 5.002, 18.796], [7.669, 0.412, 23.597], [5.881, 1.016, 19.232], [4.161, 3.223, 23.658], [0.659, 0.41, 23.602], [4.158, 1.788, 22.133], [2.038, 8.824, 15.72], [0.665, 7.036, 22.138], [9.624, 5.868, 19.087], [7.656, 3.222, 23.656], [7.794, 6.854, 19.909], [2.97, 6.71, 16.93], [10.278, 9.964, 18.452], [5.694, 6.957, 17.725], [9.407, 4.372, 23.233], [3.373, 3.545, 16.691], [4.422, 5.302, 17.078], [2.403, 0.375, 21.648], [9.424, 2.621, 19.532], [0.612, 6.966, 20.088], [7.57, 3.766, 17.3], [2.406, 4.371, 23.233], [1.384, 10.297, 19.512], [5.908, 2.903, 21.838], [6.161, 8.787, 17.232], [4.157, 5.663, 23.599], [0.654, 1.785, 22.131], [4.171, 8.471, 23.66], [8.968, 10.472, 17.124], [4.832, 9.97, 18.274], [5.91, 4.373, 23.227], [7.664, 8.472, 23.658], [5.915, 8.155, 21.836], [3.208, 9.913, 16.961], [9.488, 0.293, 15.197], [9.408, 5.632, 21.652], [2.344, 6.798, 19.068], [4.309, 5.624, 14.795], [9.418, 9.624, 23.229], [9.418, 8.153, 21.844], [8.278, 4.225, 19.209], [8.94, 2.039, 17.654], [7.609, 1.763, 20.033], [0.669, 8.468, 23.665], [0.034, 2.463, 14.108], [6.087, 4.657, 14.104], [5.994, 6.085, 19.612], [7.66, 1.788, 22.127], [5.917, 9.621, 23.228], [7.3, 10.227, 18.199], [6.07, 2.063, 17.467], [5.912, 0.379, 21.646], [7.656, 5.664, 23.605], [7.664, 7.038, 22.132], [4.161, 0.412, 23.601], [2.406, 2.9, 21.848], [9.413, 0.378, 21.641], [2.401, 5.627, 21.65], [4.195, 1.888, 19.921], [5.83, 4.513, 18.474], [4.243, 7.05, 20.023], [2.421, 8.818, 18.679], [0.659, 5.66, 23.61], [2.416, 9.621, 23.233], [0.304, 4.163, 19.187], [9.407, 2.906, 21.839], [4.839, 8.955, 15.763], [2.416, 3.032, 18.992], [2.562, 4.111, 14.622], [0.244, 0.158, 12.739], [0.73, 1.728, 20.019], [4.778, 2.417, 16.162], [4.925, 4.634, 12.187], [8.463, 5.715, 17.229], [6.001, 4.223, 16.059], [7.73, 5.833, 9.851], [4.632, 0.545, 13.59], [9.145, 4.893, 10.374], [8.021, 8.581, 16.419], [0.51, 6.684, 17.738], [1.222, 7.197, 16.166], [0.734, 4.244, 15.768], [8.364, 6.854, 15.761], [3.614, 7.823, 14.304], [4.69, 2.875, 14.314], [8.466, 1.375, 12.972]]}, "structure_after_r2SCAN": {"cell_angstrom": [10.5, 10.5, 29.0], "elements": "Si O Si O O O O O O Si O O Si O O O Si O O O Si O O O Si O O O O O Si O Si Si Si Si Si Si O O O O O Si Si O O O Si O O Si O Si Si O O Si O Si O O O O Si O O O O O Si O O O O Hf O O O O Hf O O Hf O Hf Hf O O O O O Hf O Hf O Hf O Hf Hf Hf O Hf O Hf O Hf O Hf O O Hf O O Hf O Hf O O O O O O Hf Hf Hf Hf O O O O Hf O O O O O O O O O Hf O O O Dy Dy O O Ga O O O O Dy Ga O O Ga O Ga Dy O O", "tags": "11010110011110111000000011111010111100011100100100101001100110111001000112222112122212121111211211121212221122211211221112111221122222221111221211111111111111111111", "positions_angstrom": [[10.033, 3.992, 14.601], [8.503, 3.871, 15.122], [9.562, 9.841, 6.622], [1.823, 6.537, 14.154], [8.583, 8.67, 6.014], [9.398, 3.51, 11.381], [2.162, 1.967, 12.296], [3.155, 3.699, 8.177], [9.185, 4.072, 5.917], [3.688, 5.526, 11.523], [2.039, 10.546, 10.436], [0.285, 7.483, 12.178], [7.666, 7.453, 9.76], [2.905, 9.26, 7.91], [4.02, 8.865, 10.204], [6.002, 3.535, 9.955], [2.574, 9.237, 9.562], [1.441, 1.63, 7.613], [7.373, 2.01, 6.097], [2.531, 6.176, 7.627], [7.741, 3.559, 6.548], [5.068, 5.57, 7.907], [2.299, 7.861, 5.687], [6.284, 1.317, 8.368], [1.823, 0.347, 12.052], [1.336, 3.05, 9.95], [9.129, 8.074, 10.21], [3.812, 3.132, 10.704], [6.957, 3.491, 12.351], [8.574, 0.166, 7.639], [9.902, 1.125, 13.663], [7.752, 3.458, 8.204], [4.985, 8.284, 11.367], [6.95, 2.495, 9.236], [5.353, 3.151, 11.404], [8.175, 2.526, 11.786], [7.122, 0.737, 7.112], [2.515, 6.272, 6.01], [0.587, 4.054, 7.633], [2.864, 10.035, 12.95], [3.975, 7.045, 12.039], [3.478, 5.738, 9.969], [2.121, 0.061, 5.709], [1.067, 1.28, 6.044], [0.287, 6.65, 13.554], [4.037, 5.784, 5.533], [10.129, 0.573, 5.71], [1.375, 8.178, 9.854], [3.575, 5.255, 8.461], [0.416, 9.106, 7.134], [5.39, 1.604, 11.834], [7.108, 8.424, 6.713], [10.095, 5.195, 13.426], [5.492, 5.781, 6.346], [1.964, 9.177, 6.584], [6.384, 7.827, 10.707], [5.241, 9.051, 12.742], [1.657, 3.068, 8.349], [7.347, 8.009, 8.272], [2.332, 3.147, 11.22], [0.186, 5.899, 10.09], [6.373, 9.893, 6.554], [3.804, 1.153, 15.542], [2.381, 4.628, 12.094], [0.11, 7.446, 10.546], [0.985, 2.749, 5.335], [1.237, 5.369, 5.461], [7.843, 1.791, 10.375], [6.233, 7.219, 6.08], [6.572, 4.59, 6.02], [0.334, 4.105, 6.032], [7.257, 6.437, 14.265], [10.119, 7.449, 14.82], [2.532, 8.487, 21.551], [0.768, 3.554, 23.366], [4.28, 7.373, 21.838], [6.026, 5.967, 21.352], [2.325, 1.106, 17.882], [3.344, 5.286, 18.547], [7.785, 0.747, 23.303], [5.986, 1.249, 19.028], [4.276, 3.558, 23.365], [0.775, 0.745, 23.309], [4.274, 2.122, 21.84], [2.099, 9.072, 15.502], [0.78, 7.371, 21.845], [9.732, 6.144, 18.844], [7.772, 3.556, 23.362], [7.904, 7.166, 19.619], [3.118, 7.017, 16.665], [10.367, 10.21, 18.283], [5.795, 7.208, 17.422], [9.523, 4.706, 22.94], [3.472, 3.758, 16.531], [4.523, 5.548, 16.85], [2.519, 0.71, 21.355], [9.543, 2.909, 19.271], [0.706, 7.293, 19.812], [7.659, 4.002, 17.08], [2.522, 4.705, 22.94], [1.49, 10.561, 19.323], [6.024, 3.238, 21.545], [6.231, 9.059, 16.993], [4.273, 5.997, 23.306], [0.77, 2.12, 21.838], [4.287, 8.806, 23.366], [9.053, 10.71, 16.981], [4.904, 10.231, 18.037], [6.025, 4.707, 22.934], [7.78, 8.806, 23.364], [6.031, 8.49, 21.543], [3.262, 10.168, 16.762], [9.654, 0.451, 15.087], [9.523, 5.966, 21.359], [2.454, 7.066, 18.837], [4.378, 5.777, 14.609], [9.533, 9.958, 22.936], [9.534, 8.488, 21.551], [8.396, 4.504, 18.963], [9.038, 2.28, 17.415], [7.705, 2.073, 19.751], [0.785, 8.803, 23.372], [0.049, 2.615, 13.86], [6.203, 4.825, 13.932], [6.119, 6.372, 19.331], [7.776, 2.122, 21.834], [6.033, 9.955, 22.935], [7.382, 10.43, 18.034], [6.184, 2.264, 17.22], [6.028, 0.714, 21.352], [7.771, 5.999, 23.312], [7.78, 7.373, 21.839], [4.277, 0.747, 23.308], [2.522, 3.234, 21.554], [9.529, 0.713, 21.348], [2.517, 5.962, 21.356], [4.313, 2.19, 19.652], [5.945, 4.77, 18.246], [4.371, 7.362, 19.731], [2.494, 9.084, 18.447], [0.774, 5.995, 23.317], [2.532, 9.956, 22.94], [0.422, 4.447, 18.962], [9.522, 3.24, 21.546], [4.932, 9.304, 15.503], [2.526, 3.297, 18.747], [2.632, 4.245, 14.506], [0.31, 0.246, 12.621], [0.841, 2.011, 19.743], [4.86, 2.619, 15.971], [5.009, 4.746, 12.066], [8.55, 5.956, 16.975], [6.079, 4.444, 15.868], [7.796, 5.846, 9.854], [4.706, 0.606, 13.527], [9.228, 4.921, 10.349], [8.076, 8.848, 16.173], [0.641, 6.882, 17.496], [1.309, 7.458, 15.951], [0.76, 4.327, 15.578], [8.403, 7.112, 15.532], [3.697, 7.964, 14.21], [4.805, 3.051, 14.136], [8.49, 1.401, 12.892]]}, "notes_on_the_results": {"known_limit": "Where our DFT code holds a lanthanide's 4f shell in the core, it uses pslibrary's PAW files with an added f projector. That projector was set by agreement with VASP, so a repeat in VASP isn't wholly independent. "}, "run_times": ["melt and quench of 2 cells with the learned potential PET-MAD, 64 runs (164 atoms): 2,379 to 7,115 s each on 4 vCPUs (AMD EPYC, Intel Xeon).", "r²SCAN relaxation in our DFT code, 128 runs (164 atoms): 133 to 1,207 s each on 16 vCPUs (AMD EPYC, Intel Xeon).", "HSE06 single point in our DFT code, 4 runs (164 atoms): 446 to 975 s each on 16 vCPUs (AMD EPYC, Intel Xeon)."]}